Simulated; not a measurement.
{"formula": "Sr2GaNbO6", "space_group": "I4/m", "property": "point defect", "of": {"defect": "La on Sr's site"}, "method": {"name": "HSE06 supercell at one k-point, with the atoms held where r²SCAN left them after a search in PBEsol, and corrected for its size", "program": "VASP 6.6.1, with our DFT code for the band gap and the permittivities, and pydefect 0.10.1 for the correction", "known_error": "Twenty donors' levels were 0.13 eV from measured ones on average, but the eight deeper than 0.1 eV were 0.3 off and the worst 1.2."}, "notes": ["Charges from +1 to −1 were calculated, in a supercell of 60 atoms whose images lie 9.6 Å apart. There, at one mean-value k-point, away from Γ, VASP relaxed ten defect structures with PBEsol, and then, with r²SCAN, the best at each charge that the defect held. A relaxation stops, often at its first step in the second functional, once it is predicted to gain under 4 meV more in the first or 8 meV in the second, and that gain is counted. One that runs out of steps may have up to 50 meV left. The size correction (after Kumagai and Oba) uses a static permittivity of 28 to 31 by axis.", "Only the nearest neighbours are listed, so longer bonds may be left out.", "In such a compound of Nb, HSE06's gap may be too wide as well as too narrow, and the levels' depths err with it.", "The remaining notes are on the crystal's structure and ground state.", "In a wide-gap oxide of Ti, V, Nb, Ta, Mo or W, the gap in r²SCAN is typically 0 to 15% below the measured edge of absorption, by our tests."], "caution": "Some of these results are doubtful; see the notes after them.", "structure": {"cell": {"a": 5.562, "c": 7.929}, "sites": [["Sr", "4d", 0, 0.5, 0.25], ["Ga", "2a", 0, 0, 0], ["Nb", "2b", 0, 0, 0.5], ["O", "4e", 0, 0, 0.2501], ["O", "8h", 0.2218, 0.2779, 0]], "relaxed_in": "r²SCAN", "starting_structure": "a calculated one from the Materials Cloud three-dimensional crystals database, as copied in the data set Massive Atomic Diversity"}, "values": {"host_band_gap_eV": 4.96, "stable_charges": [1, 0], "further_charges_may_be_stable": true, "transition_levels": [{"charges": "+1/0", "above_valence_band_eV": 4.35, "below_conduction_band_eV": 0.6}]}, "ground_state": {"method": "r²SCAN", "program": "our DFT code", "energy_above_hull_meV_per_atom": 0, "magnetic_order": "none"}, "notes_on_the_results": {"notes": ["VASP then ran HSE06 on two of the defect's structures and on the perfect cell, with the atoms held. Those are the states that were stable in r²SCAN or might become so, with any other spin that lay lowest in PBEsol but that neither of the two could hold, and the hybrid hasn't tested any other charge. The valence-band top is the perfect cell's highest level, moved by r²SCAN's step from its k-point to the true top, and the gap of 5.0 eV is HSE06's by our DFT code.", "As the Fermi level rises through the gap, the defect's charge goes from +1 to 0. (+1/0) lies 4.35 eV above the valence-band top and 0.60 eV below the conduction-band bottom. No negative state was found to be stable in the gap (but no starting structure put a second electron into the first one's distortion).", "Counting from the valence-band top, the study from r²SCAN's energies, in the same gap, has (+1/0) at 4.23 eV. That study's energy at a charge of 0 isn't plain r²SCAN's, whose self-interaction tends to spread a carrier. The trapped electron's energy is taken from its orbital, as calculated in the same structure without that carrier.", "At a charge of +1, it has 12 O at 2.53 to 2.98 Å, where Sr had 12 O at 2.64 to 2.95 Å. At a charge of 0, with one unpaired electron and 82% of the atoms' spin on one Nb, it has 12 O at 2.46 to 3.02 Å, where Sr had 12 O at 2.64 to 2.95 Å.", "With self-interaction taken out, the study in r²SCAN traps an electron 0.73 eV from the conduction-band bottom, at a charge of 0. Methods can differ by half an eV or more on such a carrier, even on one structure.", "Where La has a partly filled d or f shell, its levels are less sure, since its structures and spins come from semilocal functionals, and a hybrid too can misplace such a shell. At a charge of −1 the extra electrons spread widely from each of the search's usual starting structures that settled in PBEsol, whose conduction band lies too low. A DX centre isn't ruled out."]}, "run_times": {"this_property": ["Our DFT code, r²SCAN single point (10 atoms, 4×4×4 k-mesh): 7 s on 4 vCPUs (AMD EPYC).", "Our DFT code, HSE06 single point with band energies (10 atoms, 4×4×4 k-mesh, bands at 4 k-points): 27 s on 16 vCPUs (AMD EPYC).", "Our DFT code, r²SCAN single point with band energies (10 atoms, 6×6×6 k-mesh, bands at 4 k-points): 10 s on 4 vCPUs (AMD EPYC).", "Our DFT code, r²SCAN DFPT Γ-point phonons, permittivity and Born charges with their ground state (10 atoms, 4×4×4 k-mesh, further k-points of its own for the field's response): 14 s on 16 vCPUs (AMD EPYC).", "pydefect, finite-size charge corrections, 16 runs: 2 to 3 s each on 4 vCPUs (AMD EPYC), summing to 33 s.", "Its runs, timed or not, include those on the perfect crystal, and the semilocal search for the defect's structures."]}}